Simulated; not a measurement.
{"formula": "Ba3ThS7", "space_group": "Imm2", "property": "orbital make-up of the electronic states", "method": {"name": "r²SCAN+rVV10, with Löwdin's projections of the states", "program": "our DFT code", "known_error": "In our tests on 61 crystals, our DFT code and VASP agreed within 0.05 eV on a centre and 1 point on a share nine times in ten, but another choice of orbitals often changes a share by 10 to 60% of itself, and typically moves a centre by 0.1 eV, or by 0.3 for an early metal's d and 0.7 for a metal's p."}, "notes": ["Our DFT code projects the states on free atoms' orbitals, made orthogonal by Löwdin's method, and our own script averages over energy, so counts and shares are approximate.", "A shell's centre is the mean energy of the middle 80% of its filled states, over all its element's atoms, and its marks are the means around their 10% and 90% points. Its count includes its share of the bonds, so a formally empty shell has one too.", "Energies are from the valence-band top, and states are counted down to −12 eV, or −17 for Ba 5p, Th 6d and S 3p. A shell may have gaps between its marks, so its centre is a mean and needn't be a level. Weight in a distant band can pull a mark far out, and the centre too.", "The shares of the highest filled and the lowest empty state are means over any states that are degenerate with them. Those within 0.3 eV can differ, since a flatter band nearby can outweigh that state.", "In reality the 5f states of Th are much changed by spin–orbit coupling and by correlation, which are left out, so their figures are only a rough guide.", "The rest of the states lies in shells that aren't named, such as most elements' outer s, or in no orbital, as between the atoms. Most metals' empty p shells aren't projected on, so their neighbours' counts and shares take in part of that weight.", "The empty d shell of Ba is projected on for the shares, and not for the counts.", "The d shells of Ba and Th are wide enough to take in part of the neighbours' states, so their weight in the filled states can be too high.", "The f shell of Th is empty in the free atom, so its count is mixed in from other states, and its weight in the filled states depends much on the projection.", "These states are calculated without spin–orbit coupling, which would split Ba 5p, Th 5f and Th 6d.", "The remaining notes are on the crystal's structure and ground state.", "The gap in r²SCAN+rVV10 is typically 20 to 30% too narrow, by our tests."], "structure": {"cell": {"a": 5.598, "b": 12.074, "c": 9.168}, "sites": [["Ba", "2a", 0, 0, 0], ["Ba", "4d", 0, 0.2598, 0.2963], ["Th", "2b", 0, 0.5, 0.9119], ["S", "2a", 0, 0, 0.3519], ["S", "4c", 0.3128, 0, 0.7057], ["S", "4d", 0, 0.2688, 0.9522], ["S", "4d", 0, 0.4131, 0.6132]], "relaxed_in": "r²SCAN+rVV10", "starting_structure": "a calculated one, made by putting other elements into a structure from the Materials Project or the Crystallography Open Database and relaxing it with the learned potential PET-OMat"}, "values": {"filled_shells": {"Ba 5p": {"electrons_per_atom": 6.0, "centre_eV": -11.84, "lower_mark_eV": -12.4, "upper_mark_eV": -10.7}, "Th 6d": {"electrons_per_atom": 2.3, "centre_eV": null, "lower_mark_eV": null, "upper_mark_eV": -1.2}, "Th 5f": {"electrons_per_atom": 0.7, "centre_eV": -1.05, "lower_mark_eV": -4.9, "upper_mark_eV": -0.3}, "S 3p": {"electrons_per_atom": 4.8, "centre_eV": -1.84, "lower_mark_eV": -4.8, "upper_mark_eV": -0.3}}, "shares_within_0.3_eV_of_the_valence_band_top_percent": {"S 3p": 89, "Ba 5d": 6, "Th 5f": 2, "Th 6d": 1, "the rest": 3}, "shares_within_0.3_eV_of_the_conduction_band_bottom_percent": {"S 3p": 71, "Ba 5d": 11, "Th 6d": 1, "Th 5f": 1, "the rest": 16}, "shares_of_the_highest_filled_state_percent": {"S 3p": 92, "Th 6d": 2, "Ba 5d": 2, "Th 5f": 1, "the rest": 3}, "shares_of_the_lowest_empty_state_percent": {"S 3p": 67, "Ba 5d": 15, "Th 6d": 1, "Th 5f": 1, "the rest": 17}}, "ground_state": {"method": "r²SCAN+rVV10", "program": "our DFT code", "energy_above_hull_meV_per_atom": 0, "magnetic_order": "none"}, "notes_on_the_results": {"notes": ["Part of Th 6d lies far down, among the s bands, which pull its lower mark down to −11.7 eV, and can pull its centre too, which comes out at −3.56 eV, so neither is given as a value.", "The highest energy at which Ba 5p holds most of the states is −11.43 eV, and the next band begins 0.45 eV above that."]}, "run_times": {"this_property": ["Our DFT code, r²SCAN+rVV10 single point with density of states, 2 runs (11 atoms, 6×6×6 k-mesh, 12×12×12 k-mesh for the density of states): 72 s to 1.8 min each on 16 vCPUs (Intel Xeon).", "Of these, the runs added for the analysis of the shells (methods run: r²SCAN+rVV10) used 28 vCPU-minutes.", "Of these, the runs added for the analysis of the band edges (methods run: r²SCAN+rVV10) used 19 vCPU-minutes.", "A calculation may also rest on runs that weren't added for it."]}}